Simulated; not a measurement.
{"series": "Ions by the loss of Cl from GeCl₄₋ₙ(NH2)ₙ, in the gas", "what_changes": "the number of Cl ligands that NH2 replaces, n", "about": "These values are gathered from the members' own records, and the series may have further members that aren't given here. A pair of members is compared in the methods that have both. The methods disagree on it if two put it in opposite orders, each by more than any stated margin, and it's otherwise too close to tell if one is within that margin. Signs are counted likewise. A percentage is null where the mean size is within the margin. Agreement between methods doesn't show that they're right.", "quantities": [{"quantity": "the threshold at 0 K of dissociative attachment, with the electron on what is lost, in eV", "methods_and_checks": ["A threshold is the least energy that an electron has to bring for the parts at rest, with no barrier or resonance calculated, and a negative one means that the step gives out energy. Single points in PySCF, in a triple-zeta basis with diffuse functions (quadruple zeta for CCSD(T)), on ωB97X-D3(BJ) structures, with a shared spin–orbit shift and, unless the value is vertical, zero-point energy. A member may never have been made. Each ion has the lowest form that any start reached. Other isomers weren't searched for, and may lie lower. Thresholds of attachment aren't checked against measurements."], "members": [{"member": "e⁻ + GeCl4 → GeCl3 + Cl⁻", "ωB97M-V": 0.18, "PBE0-D3(BJ)": 0.19, "r²SCAN-D4": 0.11, "B2GP-PLYP-D3(BJ)": 0.25, "CCSD(T)": 0.31}, {"member": "e⁻ + GeCl3(NH2) → GeCl2(NH2) + Cl⁻", "ωB97M-V": 0.27, "PBE0-D3(BJ)": 0.27, "r²SCAN-D4": 0.17, "B2GP-PLYP-D3(BJ)": 0.33, "CCSD(T)": 0.39}, {"member": "e⁻ + GeCl2(NH2)2 → GeCl(NH2)2 + Cl⁻", "ωB97M-V": 0.53, "PBE0-D3(BJ)": 0.53, "r²SCAN-D4": 0.44, "B2GP-PLYP-D3(BJ)": 0.58, "CCSD(T)": 0.63}, {"member": "e⁻ + GeCl(NH2)3 → Ge(NH2)3 + Cl⁻", "ωB97M-V": 0.69, "PBE0-D3(BJ)": 0.68, "r²SCAN-D4": 0.57, "B2GP-PLYP-D3(BJ)": 0.73, "CCSD(T)": 0.77}], "agreement": {"margin": 0.05, "all methods": {"on_each_member's_sign": {"agree": 4, "disagree": 0}, "on_each_pair's_order": {"agree": 6, "disagree": 0}}, "PBE0-D3(BJ) against ωB97M-V": {"on_each_member's_sign": {"agree": 4, "disagree": 0}, "on_each_pair's_order": {"agree": 6, "disagree": 0}, "mean_difference": 0.0, "mean_absolute_difference_as_percent_of_the_mean_size": 1.2, "mean_absolute_difference_in_changes_between_members_as_percent_of_their_mean_size": 3.4}, "r²SCAN-D4 against ωB97M-V": {"on_each_member's_sign": {"agree": 4, "disagree": 0}, "on_each_pair's_order": {"agree": 6, "disagree": 0}, "mean_difference": -0.095, "mean_absolute_difference_as_percent_of_the_mean_size": 22.8, "mean_absolute_difference_in_changes_between_members_as_percent_of_their_mean_size": 8.9}, "B2GP-PLYP-D3(BJ) against ωB97M-V": {"on_each_member's_sign": {"agree": 4, "disagree": 0}, "on_each_pair's_order": {"agree": 6, "disagree": 0}, "mean_difference": 0.055, "mean_absolute_difference_as_percent_of_the_mean_size": 13.2, "mean_absolute_difference_in_changes_between_members_as_percent_of_their_mean_size": 5.6}, "CCSD(T) against ωB97M-V": {"on_each_member's_sign": {"agree": 4, "disagree": 0}, "on_each_pair's_order": {"agree": 6, "disagree": 0}, "mean_difference": 0.108, "mean_absolute_difference_as_percent_of_the_mean_size": 25.7, "mean_absolute_difference_in_changes_between_members_as_percent_of_their_mean_size": 9.5}}}, {"quantity": "the threshold at 0 K of dissociative ionisation, in eV", "methods_and_checks": ["A threshold is the least energy that an electron has to bring for the parts at rest, with no barrier or resonance calculated, and a negative one means that the step gives out energy. Single points in PySCF, in a triple-zeta basis with diffuse functions (quadruple zeta for CCSD(T)), on ωB97X-D3(BJ) structures, with a shared spin–orbit shift and, unless the value is vertical, zero-point energy. A member may never have been made. Each ion has the lowest form that any start reached. Other isomers weren't searched for, and may lie lower. The check that follows covers only the members that are marked as within it. On 16 measured thresholds of dissociative ionisation (of halomethanes, three hydrides and three carbonyls), ωB97M-V is off by a mean of 0.25 eV (2.1%), which passes the limit of 3% that was set beforehand, as do its trends."], "members": [{"member": "e⁻ + GeCl4 → GeCl3⁺ + Cl + 2 e⁻", "ωB97M-V": 12.26, "PBE0-D3(BJ)": 12.24, "r²SCAN-D4": 12.28, "B2GP-PLYP-D3(BJ)": 12.22, "CCSD(T)": 12.27}, {"member": "e⁻ + GeCl3(NH2) → GeCl2(NH2)⁺ + Cl + 2 e⁻", "ωB97M-V": 11.52, "PBE0-D3(BJ)": 11.51, "r²SCAN-D4": 11.55, "B2GP-PLYP-D3(BJ)": 11.47, "CCSD(T)": 11.53}, {"member": "e⁻ + GeCl2(NH2)2 → GeCl(NH2)2⁺ + Cl + 2 e⁻", "ωB97M-V": 10.93, "PBE0-D3(BJ)": 10.91, "r²SCAN-D4": 10.97, "B2GP-PLYP-D3(BJ)": 10.88, "CCSD(T)": 10.94}, {"member": "e⁻ + GeCl(NH2)3 → Ge(NH2)3⁺ + Cl + 2 e⁻", "ωB97M-V": 10.3, "PBE0-D3(BJ)": 10.28, "r²SCAN-D4": 10.35, "B2GP-PLYP-D3(BJ)": 10.25, "CCSD(T)": 10.31}], "agreement": {"margin": 0.05, "all methods": {"on_each_member's_sign": {"agree": 4, "disagree": 0}, "on_each_pair's_order": {"agree": 6, "disagree": 0}}, "PBE0-D3(BJ) against ωB97M-V": {"on_each_member's_sign": {"agree": 4, "disagree": 0}, "on_each_pair's_order": {"agree": 6, "disagree": 0}, "mean_difference": -0.0175, "mean_absolute_difference_as_percent_of_the_mean_size": 0.2, "mean_absolute_difference_in_changes_between_members_as_percent_of_their_mean_size": 0.5}, "r²SCAN-D4 against ωB97M-V": {"on_each_member's_sign": {"agree": 4, "disagree": 0}, "on_each_pair's_order": {"agree": 6, "disagree": 0}, "mean_difference": 0.035, "mean_absolute_difference_as_percent_of_the_mean_size": 0.3, "mean_absolute_difference_in_changes_between_members_as_percent_of_their_mean_size": 1.5}, "B2GP-PLYP-D3(BJ) against ωB97M-V": {"on_each_member's_sign": {"agree": 4, "disagree": 0}, "on_each_pair's_order": {"agree": 6, "disagree": 0}, "mean_difference": -0.0475, "mean_absolute_difference_as_percent_of_the_mean_size": 0.4, "mean_absolute_difference_in_changes_between_members_as_percent_of_their_mean_size": 0.5}, "CCSD(T) against ωB97M-V": {"on_each_member's_sign": {"agree": 4, "disagree": 0}, "on_each_pair's_order": {"agree": 6, "disagree": 0}, "mean_difference": 0.01, "mean_absolute_difference_as_percent_of_the_mean_size": 0.1, "mean_absolute_difference_in_changes_between_members_as_percent_of_their_mean_size": 0.0}}}, {"quantity": "the threshold at 0 K of dissociative attachment, with the electron on what remains, in eV", "methods_and_checks": ["A threshold is the least energy that an electron has to bring for the parts at rest, with no barrier or resonance calculated, and a negative one means that the step gives out energy. Single points in PySCF, in a triple-zeta basis with diffuse functions (quadruple zeta for CCSD(T)), on ωB97X-D3(BJ) structures, with a shared spin–orbit shift and, unless the value is vertical, zero-point energy. A member may never have been made. Each ion has the lowest form that any start reached. Other isomers weren't searched for, and may lie lower. Thresholds of attachment aren't checked against measurements."], "members": [{"member": "e⁻ + GeCl4 → GeCl3⁻ + Cl", "ωB97M-V": -0.1, "PBE0-D3(BJ)": -0.03, "r²SCAN-D4": -0.03, "B2GP-PLYP-D3(BJ)": -0.05, "CCSD(T)": -0.01}, {"member": "e⁻ + GeCl3(NH2) → GeCl2(NH2)⁻ + Cl", "ωB97M-V": 0.71, "PBE0-D3(BJ)": 0.81, "r²SCAN-D4": 0.8, "B2GP-PLYP-D3(BJ)": 0.77, "CCSD(T)": 0.79}, {"member": "e⁻ + GeCl2(NH2)2 → GeCl(NH2)2⁻ + Cl", "ωB97M-V": 1.62, "PBE0-D3(BJ)": 1.73, "r²SCAN-D4": 1.71, "B2GP-PLYP-D3(BJ)": 1.69, "CCSD(T)": 1.68}, {"member": "e⁻ + GeCl(NH2)3 → Ge(NH2)3⁻ + Cl", "ωB97M-V": 2.74, "PBE0-D3(BJ)": 2.82, "r²SCAN-D4": 2.78, "B2GP-PLYP-D3(BJ)": 2.77, "CCSD(T)": 2.73}], "agreement": {"margin": 0.05, "all methods": {"on_each_member's_sign": {"agree": 3, "disagree": 0, "too_close_to_tell": 1}, "on_each_pair's_order": {"agree": 6, "disagree": 0}}, "PBE0-D3(BJ) against ωB97M-V": {"on_each_member's_sign": {"agree": 3, "disagree": 0, "too_close_to_tell": 1}, "on_each_pair's_order": {"agree": 6, "disagree": 0}, "mean_difference": 0.09, "mean_absolute_difference_as_percent_of_the_mean_size": 7.0, "mean_absolute_difference_in_changes_between_members_as_percent_of_their_mean_size": 1.5}, "r²SCAN-D4 against ωB97M-V": {"on_each_member's_sign": {"agree": 3, "disagree": 0, "too_close_to_tell": 1}, "on_each_pair's_order": {"agree": 6, "disagree": 0}, "mean_difference": 0.0725, "mean_absolute_difference_as_percent_of_the_mean_size": 5.6, "mean_absolute_difference_in_changes_between_members_as_percent_of_their_mean_size": 1.8}, "B2GP-PLYP-D3(BJ) against ωB97M-V": {"on_each_member's_sign": {"agree": 3, "disagree": 0, "too_close_to_tell": 1}, "on_each_pair's_order": {"agree": 6, "disagree": 0}, "mean_difference": 0.0525, "mean_absolute_difference_as_percent_of_the_mean_size": 4.1, "mean_absolute_difference_in_changes_between_members_as_percent_of_their_mean_size": 1.4}, "CCSD(T) against ωB97M-V": {"on_each_member's_sign": {"agree": 3, "disagree": 0, "too_close_to_tell": 1}, "on_each_pair's_order": {"agree": 6, "disagree": 0}, "mean_difference": 0.055, "mean_absolute_difference_as_percent_of_the_mean_size": 4.6, "mean_absolute_difference_in_changes_between_members_as_percent_of_their_mean_size": 3.4}}}]}